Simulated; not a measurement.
{"material": "amorphous SiO₂/largely crystalline HfO₂ with an oxide layer of 50% La and 50% Sr", "family": "dipole layers between amorphous silica and largely crystalline hafnia", "design": {"dopant": "La", "codopant": "Sr", "share": 50}, "added_cations_1e14_per_cm2": {"La": 3.63, "Sr": 3.63}, "method": "Learned potentials made this structure. NEP89 quenched the two films, and PET-MAD relaxed them, and then, with every mass set to 25 u, melted the middle of the stack at 5000 K, held it at 3200 K for 4.5 ps, cooled it to 1400 K in 9 ps and then to 100 K, and relaxed it. r²SCAN at 500 eV (PAW, Γ point, dipole correction) then relaxed it for up to 12 steps, towards 0.12 eV/Å. Atoms tagged 0 stayed where the potentials put them, and those tagged 2 moved as one body. The undoped stacks' and crystalline oxides' values were calculated beforehand in the DFT code, with the same PAW files. A threshold shift is the vacuum step of a blank, which is the same stack with a layer of HfO₂, less this stack's.", "check_against_measurements": "This method missed its check: for six elements, differences between mean shifts were 0.32 V off, where 0.25 was allowed and predicting no change gives 0.44. That supports a large change's direction, and not its size. The other quantities are unchecked. Measured with Sr alone, in other stacks: the most negative of five caps of unknown dose (Kirsch et al., Applied Physics Letters, 2008), whose shifts were 0.25 to 0.6 V in size (Sivasubramani et al., VLSI Symposium 2007).", "limits": "There is no silicon channel, gate metal or fixed charge, and the layer was put at the interface by hand. The potentials have no explicit long-range electrostatics. PET-MAD's energies favour large dipoles more than r²SCAN's do, so it probably exaggerates differences between layers. The slab's free faces can set its gap. The melt's height is fixed by an assumed volume for each oxide, which the added thickness mostly repeats.", "note": "This is one small glass. Its step scatters from glass to glass by 0.6 to 1.2 V, depending on the layer, so only the mean of many is a prediction. A state's shares are as the DFT code divides it among the atoms, and another division would give other shares.", "zero_of_the_shifts": "The blank only adds HfO₂ to HfO₂, which should shift nothing, yet its vacuum step lies 0.26 ± 0.05 V from that of the stack with no layer, for an unknown cause. So the zero of these shifts is unsure by about that much, and those from the blank were mostly more negative than the measured ones.", "threshold_shift_of_all_cells_V": {"mean": -0.976, "standard_error": 0.083, "cells": 127, "mean_from_the_stack_with_no_layer": -0.716}, "r2SCAN": {"vacuum_step_hafnia_less_silica_eV": 0.474, "slab_gap_eV": 3.373, "highest_filled_state_shares": {"Si": 0.0, "O": 0.95, "Hf": 0.04, "Sr": 0.0, "La": 0.0}, "lowest_empty_state_shares": {"Si": 0.18, "O": 0.64, "Hf": 0.01, "Sr": 0.08, "La": 0.1}, "threshold_shift_V": -2.496, "largest_force_left_eV_per_angstrom": 0.108, "dopants": {"La": {"effective_coordination_number": 4.87, "oxygen_bond_angstrom": 2.386, "share_of_its_oxygens_on_Si": 0.37, "share_of_its_oxygens_on_Hf": 0.68}, "Sr": {"effective_coordination_number": 4.95, "oxygen_bond_angstrom": 2.54, "share_of_its_oxygens_on_Si": 0.83, "share_of_its_oxygens_on_Hf": 0.33}}, "Si_O_Si_bridges": 41, "oxygens_on_one_Si": 14, "O_O_bonds": 0}, "structure_from_the_learned_potentials": {"cell_angstrom": [10.5, 10.5, 29.0], "elements": "Si O O Si O O Si O O O O O O O O O O O Si Si O Si O O O O Si Si O O Si O O Si Si O Si O Si Si O O O O Si Si O O O O O O O Si Si O O O Si Si Si O O Si O O O Si O O O Si O Hf Hf O Hf O O O Hf O O Hf O O O O O O Hf Hf Hf O O O O Hf O Hf Hf O O Hf Hf O O Hf O Hf Hf O Hf O Hf O Hf O O O O O Hf O O Hf O O O Hf O O O O O O O O O O O Hf O Hf O O Sr La O O O O Sr Sr Sr La La O O La O O", "tags": "110110010111001001101111011001000100010100000111100100100011011010001010111222122112212221121211222211121221122221121111221122121121211221221112111111111111111111", "positions_angstrom": [[3.077, 8.25, 10.213], [3.512, 6.802, 9.583], [6.627, 9.704, 5.277], [9.091, 2.425, 11.849], [8.815, 5.406, 14.454], [6.718, 4.893, 7.471], [4.509, 2.993, 8.184], [5.862, 2.979, 9.095], [7.6, 8.615, 7.568], [9.698, 3.695, 12.629], [6.502, 2.518, 14.606], [9.226, 9.227, 9.768], [5.556, 5.339, 5.133], [1.045, 4.351, 5.794], [3.877, 9.622, 9.679], [8.348, 3.036, 8.134], [1.243, 9.675, 5.408], [7.651, 4.752, 10.002], [9.047, 5.647, 10.196], [0.204, 8.68, 6.184], [5.386, 7.426, 15.409], [6.184, 2.921, 13.001], [3.575, 8.146, 11.702], [1.428, 8.373, 10.115], [4.457, 6.346, 7.253], [7.496, 2.285, 12.157], [3.854, 7.454, 14.766], [7.862, 9.688, 6.353], [9.864, 2.401, 6.097], [10.44, 4.849, 9.864], [4.021, 10.445, 8.293], [7.293, 3.114, 5.686], [2.915, 6.08, 5.16], [0.302, 3.273, 9.66], [3.371, 5.82, 8.316], [4.822, 3.277, 6.604], [7.117, 3.914, 8.714], [10.093, 1.166, 12.21], [1.555, 5.878, 6.05], [6.034, 1.103, 15.301], [3.652, 4.265, 8.733], [3.831, 10.454, 5.173], [1.917, 5.953, 7.631], [3.85, 1.557, 8.383], [6.113, 4.17, 6.132], [1.018, 1.102, 11.348], [6.809, 8.1, 10.169], [9.044, 6.084, 11.776], [4.765, 2.224, 12.63], [1.891, 1.73, 6.026], [5.171, 9.845, 7.312], [1.403, 2.662, 10.774], [8.015, 0.734, 6.842], [0.844, 2.901, 6.53], [9.692, 5.266, 13.137], [9.223, 9.119, 5.676], [2.683, 10.059, 7.458], [0.941, 3.118, 8.144], [0.29, 9.345, 9.353], [8.016, 8.236, 9.148], [2.395, 0.167, 5.971], [3.489, 8.953, 14.247], [6.066, 10.24, 14.368], [8.362, 2.306, 6.663], [0.789, 0.297, 9.922], [4.749, 7.971, 5.254], [0.517, 7.113, 5.792], [4.431, 6.442, 5.639], [8.9, 6.823, 9.114], [0.293, 8.938, 7.791], [9.439, 2.552, 10.244], [5.069, 9.499, 5.712], [7.987, 8.452, 16.958], [9.063, 3.925, 18.758], [1.213, 2.143, 19.668], [3.698, 9.142, 22.047], [4.815, 7.393, 22.336], [6.18, 0.39, 23.808], [2.473, 5.184, 17.878], [3.696, 5.647, 22.048], [4.813, 0.392, 22.333], [2.39, 3.893, 20.055], [5.144, 7.352, 20.223], [7.479, 9.136, 23.437], [3.698, 2.144, 22.046], [10.412, 7.117, 16.428], [8.948, 5.639, 22.048], [6.224, 2.136, 21.85], [8.623, 0.386, 23.859], [7.829, 2.473, 18.152], [1.311, 8.577, 16.498], [2.23, 9.14, 23.441], [1.409, 5.716, 19.686], [3.374, 3.894, 23.86], [7.473, 0.248, 19.576], [7.572, 4.015, 20.111], [8.623, 3.885, 23.858], [4.812, 3.895, 22.334], [8.628, 7.388, 23.865], [7.475, 2.136, 23.434], [3.889, 0.561, 18.312], [0.787, 9.66, 14.995], [2.126, 0.5, 12.331], [2.227, 2.143, 23.436], [6.228, 9.073, 19.768], [0.931, 3.893, 23.81], [8.949, 9.136, 22.047], [6.331, 9.072, 16.23], [4.99, 0.344, 20.162], [10.067, 7.388, 22.339], [10.063, 3.888, 22.334], [0.978, 9.131, 21.857], [7.478, 5.637, 23.437], [10.368, 0.454, 20.151], [9.229, 7.231, 18.212], [3.379, 7.395, 23.867], [1.148, 9.158, 19.822], [5.34, 5.179, 17.982], [5.068, 3.952, 20.242], [10.356, 3.795, 20.281], [6.226, 9.134, 21.853], [6.186, 7.388, 23.81], [6.534, 2.15, 19.732], [2.377, 0.277, 19.678], [6.181, 3.891, 23.808], [2.227, 5.643, 23.44], [10.451, 2.452, 18.076], [0.974, 2.136, 21.852], [10.253, 7.366, 20.127], [3.853, 3.872, 18.594], [6.225, 5.638, 21.852], [0.045, 9.069, 18.098], [0.976, 5.637, 21.854], [7.566, 7.564, 19.457], [2.577, 7.112, 15.769], [3.373, 0.394, 23.858], [8.947, 2.135, 22.044], [10.45, 5.467, 18.302], [0.936, 7.387, 23.815], [0.932, 0.392, 23.809], [7.081, 0.548, 16.415], [6.383, 5.706, 19.609], [7.993, 5.542, 17.95], [10.063, 0.387, 22.335], [5.3, 9.399, 17.908], [0.758, 5.725, 13.325], [1.399, 8.248, 13.0], [1.076, 5.147, 16.08], [5.957, 4.506, 12.931], [5.143, 2.203, 18.316], [2.654, 2.223, 18.05], [2.59, 10.05, 17.046], [5.877, 6.628, 11.801], [4.581, 10.294, 12.358], [6.751, 5.145, 15.795], [2.387, 0.926, 15.091], [3.0, 4.186, 12.909], [2.218, 7.542, 19.384], [2.221, 3.321, 14.661], [9.003, 0.504, 17.891], [3.806, 6.249, 13.656], [4.533, 1.164, 15.923]]}, "structure_after_r2SCAN": {"cell_angstrom": [10.5, 10.5, 29.0], "elements": "Si O O Si O O Si O O O O O O O O O O O Si Si O Si O O O O Si Si O O Si O O Si Si O Si O Si Si O O O O Si Si O O O O O O O Si Si O O O Si Si Si O O Si O O O Si O O O Si O Hf Hf O Hf O O O Hf O O Hf O O O O O O Hf Hf Hf O O O O Hf O Hf Hf O O Hf Hf O O Hf O Hf Hf O Hf O Hf O Hf O O O O O Hf O O Hf O O O Hf O O O O O O O O O O O Hf O Hf O O Sr La O O O O Sr Sr Sr La La O O La O O", "tags": "110110010111001001101111011001000100010100000111100100100011011010001010111222122112212221121211222211121221122221121111221122121121211221221112111111111111111111", "positions_angstrom": [[3.058, 8.236, 10.2], [3.495, 6.789, 9.578], [6.627, 9.704, 5.277], [9.148, 2.284, 11.709], [9.167, 5.199, 14.425], [6.718, 4.893, 7.471], [4.509, 2.993, 8.184], [5.862, 2.98, 9.086], [7.6, 8.615, 7.568], [9.706, 3.601, 12.428], [6.655, 2.381, 14.381], [9.236, 9.246, 9.75], [5.556, 5.339, 5.133], [1.045, 4.351, 5.794], [3.876, 9.595, 9.647], [8.348, 3.036, 8.134], [1.243, 9.675, 5.408], [7.674, 4.743, 9.986], [9.063, 5.637, 10.174], [0.204, 8.68, 6.184], [5.667, 7.189, 14.987], [6.354, 2.866, 12.807], [3.514, 8.188, 11.685], [1.41, 8.326, 10.072], [4.457, 6.346, 7.253], [7.566, 2.098, 11.942], [4.083, 7.244, 14.462], [7.862, 9.688, 6.353], [9.864, 2.401, 6.097], [10.434, 4.815, 9.838], [4.021, 10.445, 8.293], [7.293, 3.114, 5.686], [2.915, 6.08, 5.16], [0.327, 3.249, 9.646], [3.371, 5.82, 8.316], [4.822, 3.277, 6.604], [7.117, 3.914, 8.714], [10.178, 1.08, 12.127], [1.555, 5.878, 6.05], [6.22, 0.932, 15.005], [3.652, 4.265, 8.733], [3.831, 10.454, 5.173], [1.917, 5.953, 7.631], [3.85, 1.557, 8.383], [6.113, 4.17, 6.132], [1.114, 1.077, 11.297], [6.831, 8.115, 10.174], [9.08, 6.055, 11.759], [4.9, 2.312, 12.367], [1.891, 1.73, 6.026], [5.171, 9.845, 7.312], [1.456, 2.657, 10.732], [8.015, 0.734, 6.842], [0.844, 2.901, 6.53], [9.837, 5.133, 12.99], [9.223, 9.119, 5.676], [2.683, 10.059, 7.458], [0.941, 3.118, 8.144], [0.304, 9.335, 9.354], [8.029, 8.241, 9.153], [2.395, 0.167, 5.971], [3.745, 8.79, 14.137], [6.313, 10.106, 14.019], [8.362, 2.306, 6.663], [0.878, 0.272, 9.871], [4.749, 7.971, 5.254], [0.517, 7.113, 5.792], [4.431, 6.442, 5.639], [8.916, 6.829, 9.109], [0.293, 8.938, 7.791], [9.515, 2.415, 10.116], [5.069, 9.499, 5.712], [8.169, 8.28, 16.565], [9.302, 3.816, 18.364], [1.49, 2.075, 19.254], [4.004, 9.045, 21.626], [5.121, 7.297, 21.915], [6.486, 0.294, 23.387], [2.679, 5.037, 17.493], [4.002, 5.55, 21.626], [5.119, 0.296, 21.912], [2.669, 3.8, 19.654], [5.42, 7.245, 19.795], [7.784, 9.039, 23.016], [4.004, 2.048, 21.624], [10.678, 7.042, 16.084], [9.254, 5.543, 21.627], [6.53, 2.04, 21.429], [8.929, 0.29, 23.437], [8.07, 2.391, 17.708], [1.694, 8.343, 16.376], [2.536, 9.044, 23.019], [1.667, 5.656, 19.233], [3.68, 3.797, 23.439], [7.766, 0.141, 19.132], [7.855, 3.876, 19.731], [8.928, 3.788, 23.436], [5.118, 3.798, 21.912], [8.933, 7.291, 23.443], [7.781, 2.039, 23.013], [4.188, 0.431, 18.021], [1.054, 9.568, 14.945], [2.246, 0.551, 12.273], [2.533, 2.046, 23.014], [6.543, 8.953, 19.369], [1.237, 3.796, 23.388], [9.255, 9.039, 21.626], [6.517, 8.891, 15.86], [5.319, 0.246, 19.77], [10.373, 7.291, 21.918], [10.369, 3.791, 21.913], [1.284, 9.034, 21.435], [7.784, 5.54, 23.016], [10.654, 0.38, 19.69], [9.481, 7.15, 17.838], [3.685, 7.298, 23.445], [1.402, 9.154, 19.402], [5.56, 5.086, 17.589], [5.352, 3.855, 19.818], [10.637, 3.672, 19.849], [6.532, 9.037, 21.431], [6.492, 7.291, 23.389], [6.817, 2.033, 19.312], [2.691, 0.253, 19.424], [6.487, 3.794, 23.387], [2.533, 5.546, 23.018], [10.734, 2.377, 17.59], [1.28, 2.039, 21.431], [10.615, 7.271, 19.749], [4.106, 3.761, 18.193], [6.531, 5.541, 21.43], [0.184, 8.986, 17.754], [1.281, 5.54, 21.433], [7.877, 7.462, 19.13], [2.807, 6.857, 15.429], [3.679, 0.297, 23.437], [9.253, 2.038, 21.623], [10.659, 5.379, 17.944], [1.242, 7.29, 23.394], [1.238, 0.296, 23.388], [7.257, 0.37, 16.109], [6.646, 5.59, 19.216], [8.213, 5.441, 17.618], [10.369, 0.29, 21.913], [5.525, 9.241, 17.548], [0.912, 5.563, 13.026], [1.472, 8.132, 13.032], [1.176, 4.976, 15.735], [6.406, 4.454, 12.836], [5.401, 2.094, 17.912], [2.912, 2.087, 17.613], [2.784, 9.924, 16.942], [6.138, 6.645, 11.96], [4.619, 10.274, 12.268], [6.958, 4.91, 15.526], [2.414, 0.942, 15.139], [3.08, 4.048, 12.59], [2.336, 7.543, 18.537], [2.326, 3.241, 14.394], [9.27, 0.402, 17.431], [4.018, 6.092, 13.292], [4.703, 0.952, 15.571]]}, "run_times": ["melt and quench of 2 cells with the learned potential PET-MAD, 64 runs (162 atoms): 2,197 to 5,242 s each on 4 vCPUs (AMD EPYC, Intel Xeon).", "r²SCAN relaxation, 128 runs (162 atoms): 117 to 1,333 s each on 16 vCPUs (AMD EPYC, Intel Xeon).", "HSE06 single point, 4 runs (162 atoms): 443 to 691 s each on 16 vCPUs (AMD EPYC)."]}